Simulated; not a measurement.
{"formula": "NaEu(C2O4)(SO3)·3H2O", "space_group": "P-1", "property": "Mössbauer parameters", "of": {"nucleus": "151Eu"}, "method": {"name": "r²SCAN+rVV10", "program": "dft", "known_error": "In our tests its isomer shifts missed 26 measured ones by 1.3 mm/s on average, of a range of 14."}, "notes": ["The parameters are for atoms at rest. Velocities are for the γ ray of 21.54 keV. The coupling is eQVzz, for the ground level's tabulated quadrupole moment Q of +903 mb (Stone, IAEA, INDC(NDS)-0833, 2021).", "The isomer shift is against EuF₃, from the density at the nucleus by a straight line that is fitted to the measured shifts of 26 sites. It spreads the shifts of Eu(II) about half as widely again as they are measured. For Eu(III) it has held only in oxides and a fluoride. Beside Cl and Br, r²SCAN left that ion partly divalent, and its shift 4 mm/s too low. We haven't compared this nucleus's calculated couplings with measured ones.", "Spin–orbit coupling is left out, which can move the gradients at and beside Eu. In our tests it moved some heavy elements' by next to nothing, and Bi's in Bi₂Se₃ by over half.", "The gradients are those of the magnetic state, whose order, uneven filling of the orbitals or slight distortion can give a site a gradient or an asymmetry that the structure's symmetry forbids.", "The remaining notes are on the crystal's structure and ground state.", "r²SCAN puts Eu's filled 4f levels too high, which narrows the gap of a compound of divalent Eu or closes it, and its volume can be 5% too small. It also binds trivalent Eu too weakly, by about 0.6 eV for each Eu atom beyond its usual error, in our test against measurement.", "Beside the open 4f shell of trivalent Ce, Eu or Yb, the gap in r²SCAN+rVV10 usually opens at the 4f levels, and was 4 to 8 times too narrow in our tests on five oxides.", "r²SCAN+rVV10 can choose the wrong magnetic order, or give one to a crystal that really has none."], "caution": "The crystal's structure or ground state is in some doubt; see the notes after the results.", "values": {"sites": {"Eu": {"isomer_shift_mm_per_s": 0.2, "quadrupole_coupling_mm_per_s": null}}}, "structure": {"cell": {"a": 6.279, "b": 8.388, "c": 9.484, "alpha": 89.16, "beta": 72.04, "gamma": 69.47}, "sites": [["Na", "2i", 0.2387, 0.4653, 0.0651], ["Eu", "2i", 0.3748, 0.1283, 0.3378], ["H", "2i", 0.0425, 0.2078, 0.9594], ["H", "2i", 0.1152, 0.7162, 0.8754], ["H", "2i", 0.0734, 0.0287, 0.7517], ["H", "2i", 0.1568, 0.1806, 0.7154], ["H", "2i", 0.4254, 0.6925, 0.1959], ["H", "2i", 0.4946, 0.4926, 0.7515], ["C", "2i", 0.0047, 0.4702, 0.5766], ["C", "2i", 0.4709, 0.9197, 0.0232], ["S", "2i", 0.2617, 0.7678, 0.55], ["O", "2i", 0.0028, 0.6977, 0.9648], ["O", "2i", 0.0054, 0.8847, 0.6348], ["O", "2i", 0.11, 0.42, 0.3129], ["O", "2i", 0.1284, 0.3157, 0.577], ["O", "2i", 0.1712, 0.0848, 0.778], ["O", "2i", 0.3746, 0.7029, 0.6727], ["O", "2i", 0.3888, 0.8929, 0.4837], ["O", "2i", 0.4055, 0.9065, 0.1604], ["O", "2i", 0.4711, 0.5711, 0.1667], ["O", "2i", 0.4935, 0.8152, 0.9215]], "relaxed_in": "r²SCAN+rVV10", "starting_structure": "a measured one from the Crystallography Open Database"}, "ground_state": {"method": "r²SCAN+rVV10", "program": "dft", "energy_above_hull_meV_per_atom": 64, "magnetic_order": "ferromagnetic", "kind_of_order_is_decided_in_this_method": false}, "notes_on_the_results": {"notes": ["At Eu the calculation gives a quadrupole coupling eQVzz of −7.20 mm/s, from Vzz = −5.73 towards a neighbouring O and η = 0.34, with Vzz in 10²¹ V/m².", "No quadrupole coupling is given as a value, since the f shell isn't half full, and this calculation can't be relied on for which of its orbitals are filled.", "No hyperfine field is given, since in our tests at Eu and Gd its contact part was 3 to 8 times the whole measured field.", "The remaining notes are on the crystal's structure and ground state.", "Its Eu has a moment of about 6 μB, which marks it as trivalent, or nearly so. The real trivalent ion has no moment in its ground state, since its orbital moment, which is left out here, cancels its spin. r²SCAN+rVV10 also puts its one empty majority-spin 4f level at or just above the Fermi level, which closes any real gap or makes it far too narrow.", "The magnetic order is undecided, since the lowest states are too close to rank with confidence."]}, "run_times": {"this_property": ["r²SCAN+rVV10 single point with electric field gradients (42 atoms, 96 k-points, spin-polarised): 2.8 min on 16 vCPUs (AMD EPYC)."]}}